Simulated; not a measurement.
{"formula": "AgCl", "space_group": "Fm-3m", "property": "the elastic constants, and the bulk, shear and Young's moduli", "method": {"name": "small strains, starting from the crystal as relaxed in revPBE+D3", "program": "our DFT code", "run_in": "revPBE+D3", "as_run": ["Our DFT code strained the relaxed crystal, in revPBE+D3."], "in_general": "The cell is strained slightly along each independent direction, its atoms are relaxed, and the elastic constants are read from the stresses, in the ground state's own method and magnetic order. The moduli are Hill's means for a dense polycrystal at 0 K. They say how a perfect crystal gives at first, and nothing of when it yields or breaks. Our DFT code, VASP or ABINIT gives the forces and stresses, and our own scripts fit the constants to them. Outside our DFT code they also relax the atoms, and they correct VASP's stress for its cutoff."}, "notes": ["Our DFT code strained the relaxed crystal, in revPBE+D3."], "caution": "Some of these results are doubtful; see the notes after them.", "structure": {"cell": {"a": 5.505}, "sites": [["Ag", "4a", 0, 0, 0], ["Cl", "4b", 0.5, 0.5, 0.5]], "relaxed_in": "revPBE+D3", "starting_structure": "a measured one from the Crystallography Open Database"}, "values": {"bulk_modulus_in_GPa": 48, "shear_modulus_in_GPa": 7, "Young's_modulus_in_GPa": 21}, "notes_on_the_results": {"notes": ["Elastic constants in GPa (atoms relaxed under strains of about 1%): C₁₁ = 73.9, C₁₂ = 35.5, C₄₄ = 3.5.", "A polycrystal, by Hill's mean: bulk modulus 48.3 GPa, shear modulus 7.4 GPa, Young's modulus 21.3 GPa, Poisson's ratio 0.43. The crystal is so anisotropic that the mean is only a rough guide, since Reuss's and Voigt's bounds put the shear modulus between 5.1 and 9.8 GPa."]}, "run_times": {"this_calculation": ["Our DFT code, revPBE+D3 relaxation in a fixed cell for the elastic constants, 2 runs (2 atoms, 432 k-points, 1 step): 3 s each on 4 vCPUs (Intel Xeon)."]}}